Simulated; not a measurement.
{"formula": "Rb(HF)(H2PO4)", "space_group": "Pna2_1", "property": "effective masses", "method": {"name": "r²SCAN without spin–orbit coupling or phonons, as the bare bands' conductivity masses, averaged over each edge's carriers at 300 K", "program": "The DFT code and BoltzTraP2 26.3.1", "known_error": "We have no test on bands as narrow as its holes', whose masses depend strongly on the functional, and whose real carriers often hop as small polarons, while in our tests the electrons' masses of 12 semiconductors were 8% off HSE06's."}, "notes": ["A carrier's mass is the harmonic mean over directions.", "The distance to the next band is the least at one k-point, among the states within 0.1 eV of the edge.", "Values are capped at 50 mₑ. A heavier mass is only rough, and the interpolation's noise can make it far too light.", "Coordinates of k are in the reciprocal axes of the conventional cell.", "The remaining notes are on the crystal's structure and ground state.", "The gap in r²SCAN is typically 20 to 30% too narrow, by our tests."], "values": {"electron_mass_mₑ": 0.53, "electron_masses_by_direction_mₑ": {"along b": 0.52, "along a": 0.52, "along c": 0.55}, "electron_density_of_states_mass_mₑ": 0.53, "effective_density_of_conduction_states_at_300_K_per_cm3": 9.6e+18, "conduction_bottom_at": "Γ", "distance_to_the_next_conduction_band_eV": 0.87, "hole_mass_mₑ": 17, "hole_masses_by_direction_mₑ": {"along a": 11, "along b": 12, "along c": "over 50"}, "hole_density_of_states_mass_mₑ": 18, "effective_density_of_valence_states_at_300_K_per_cm3": 1.8e+21, "valence_top_at": "zone-boundary point k = (0, 0.5, 0)", "distance_to_the_next_valence_band_eV": 0.0}, "structure": {"cell": {"a": 9.032, "b": 4.628, "c": 11.954}, "sites": [["Rb", "4a", 0.1544, 0.1307, 0], ["H", "4a", 0.1025, 0.8644, 0.2923], ["H", "4a", 0.1027, 0.2493, 0.595], ["H", "4a", 0.214, 0.6801, 0.7909], ["P", "4a", 0.0222, 0.4221, 0.2552], ["O", "4a", 0.0249, 0.4695, 0.6421], ["O", "4a", 0.0988, 0.6645, 0.3273], ["O", "4a", 0.1135, 0.673, 0.8292], ["O", "4a", 0.1287, 0.1684, 0.2474], ["F", "4a", 0.1579, 0.0996, 0.5492]], "relaxed_in": "r²SCAN", "starting_structure": "a measured one from the Crystallography Open Database"}, "ground_state": {"method": "r²SCAN", "program": "dft", "energy_above_hull_meV_per_atom": 0, "magnetic_order": "none"}, "notes_on_the_results": {"notes": ["Holes, whose edge lies at the zone-boundary point k = (0, 0.5, 0): 11.4 mₑ along a, 12.5 along b and 160 along c, with a harmonic mean of 17.3. Their density-of-states mass, with all bands and valleys, is 17.5 mₑ. Two bands meet at the edge."]}, "run_times": {"this_property": ["r²SCAN single point with band energies, 6 runs (40 atoms, 24 k-points): from 20 s (bands at 21 k-points) to 92 s (bands at 320 k-points) on 16 vCPUs (AMD EPYC), summing to 5.2 min.", "r²SCAN single point with band energies (40 atoms, 24 k-points, bands at 1 k-point): 35 s on 4 vCPUs (AMD EPYC).", "BoltzTraP2, band interpolation and Boltzmann transport (40 atoms, 10 bands, 397 irreducible k-points): 9 s on 4 vCPUs (Intel Xeon).", "Together these used 86 vCPU-minutes."]}}